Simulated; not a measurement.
{"formula": "MoS2", "space_group": "P6_3/mmc", "property": "point defect", "of": {"defect": "Ba on Mo's site"}, "method": {"name": "DD-RSH-CAM supercell at one k-point, with the atoms relaxed from where r²SCAN+rVV10 left them after a search in PBEsol, and corrected for its size, with r²SCAN+rVV10's changes of energy in a larger supercell of 114 atoms", "program": "VASP 6.6.1, with our DFT code for the band gap and the permittivities, and pydefect 0.10.1 for the correction", "known_error": "This sort of defect wasn't checked systematically, but donors' levels deeper than 0.1 eV were 0.4 eV from measured ones on average, and anion vacancies' 0.2 eV; those tests had no larger supercell and no relaxation in the hybrid. This method failed a later check on impurities of many sorts, though it would have passed without the cases in Ge. It missed 6 of 24 measured levels, and we allowed at most a fifth. With each missed one put at a band edge, it was off by 19% of the gap on average, and a guess of mid-gap by 28%. That leaves out 82 more, which it hadn't settled or hadn't been run for. Of the 17 in hosts other than Ge it missed 3, and was off by 14%, against that guess's 25%."}, "notes": ["Charges from +2 to −2 were calculated, in a supercell of 54 atoms whose images lie 9.5 Å apart. There, at one mean-value k-point, away from Γ, VASP relaxed 23 defect structures with PBEsol, and then, with r²SCAN+rVV10, the best at each charge that the defect held. A relaxation stops, often at its first step in the second functional, once it is predicted to gain under 4 meV more in the first or 8 meV in the second, and that gain is counted. One that runs out of steps may have up to 50 meV left. The size correction (after Kumagai and Oba) uses a static permittivity of 5.8 to 14.8 by axis."], "caution": "Some of these results are doubtful; see the notes after them.", "structure": {"cell": {"a": 3.173, "c": 12.435}, "sites": [["Mo", "2c", "1/3", "2/3", 0.25], ["S", "4f", "1/3", "2/3", 0.6249]], "relaxed_in": "r²SCAN+rVV10", "starting_structure": "a measured one from the Crystallography Open Database"}, "values": {"host_band_gap_eV": 1.47, "stable_charges": [1, 0, -1, -2], "further_charges_may_be_stable": true, "transition_levels": [{"charges": "+1/0", "above_valence_band_eV": 0.01, "below_conduction_band_eV": 1.47}, {"charges": "0/-1", "above_valence_band_eV": 0.3, "below_conduction_band_eV": 1.18}, {"charges": "-1/-2", "above_valence_band_eV": 1.27, "below_conduction_band_eV": 0.21}], "capture_of_a_carrier": {"charge_before": 0, "captures": "electron", "zero_phonon_line_eV": 1.18, "relaxation_energy_eV": 0.11, "mean_phonon_energy_meV": 24, "huang_rhys_factor": 4.4, "classical_barrier_to_nonradiative_capture_eV": 2.67, "emission_peak_if_radiative_eV": 1.07, "emission_width_at_300_K_eV": 0.18}}, "ground_state": {"method": "r²SCAN+rVV10", "program": "our DFT code", "energy_above_hull_meV_per_atom": 0, "magnetic_order": "none"}, "notes_on_the_results": {"notes": ["VASP then relaxed the perfect cell and five of the defect's structures in DD-RSH-CAM, on the same lattice but without dispersion forces. The perfect cell's atoms moved by up to 0.02 Å, which gained 0.23 eV, and the defect's structures were given the same moves beforehand. The valence-band top is the perfect cell's highest level, moved by r²SCAN's step from its k-point to the true top. The gap of 1.47 eV is DD-RSH-CAM's by our DFT code on r²SCAN's structure, less the 0.01 eV by which relaxing narrowed it at the cell's k-point. DD-RSH-CAM's share of exact exchange falls from 100% at short range to 8% at long range, which is the inverse of the crystal's electronic permittivity, and is half way between at 0.3 Å. Where a band edge is made of d levels whose shell isn't full, DD-RSH-CAM's gap can be far too wide: by 1 to 3 eV in the monoxides from MnO to NiO (Liu et al., 2020, J. Phys.: Condens. Matter 32, 015502). In our tests it is 0.7 eV too wide in TiO₂, whose shell is empty, and in LiCoO₂, whose cobalt has no moment, it is 6.5 eV where HSE06 gives 4.2.", "With r²SCAN+rVV10, VASP also relaxed the states that are stable or nearly so in a larger supercell, of 114 atoms whose images lie 13.8 Å apart, and corrected them likewise. That changed their energies by −0.80 eV at +1, −0.89 eV at 0, −1.08 eV at −1 and −0.90 eV at −2. DD-RSH-CAM wasn't run in that cell, and its energies at those charges are given the same changes. A still larger cell might move a level by up to as much again, either way.", "As the Fermi level rises through the gap, the defect's charge goes from +1 to 0, then −1, then −2. (+1/0) lies 0.01 eV above the valence-band top and 1.47 eV below the conduction-band bottom. (0/−1) lies 0.30 eV above the valence-band top and 1.18 eV below the conduction-band bottom. (−1/−2) lies 1.27 eV above the valence-band top and 0.21 eV below the conduction-band bottom.", "Counting from the valence-band top, the study from r²SCAN+rVV10's energies, in HSE06's gap of 1.5 eV, has (+1/0) at 0.08 eV; (0/−1) at 0.37 eV; (−1/−2) at 1.19 eV. That puts (+1/0) 1.40 eV, (0/−1) 1.11 eV and (−1/−2) 0.28 eV below HSE06's conduction-band bottom.", "At a charge of −2, with two unpaired electrons and 85% of the atoms' spin on seven Mo, it has 6 S at 2.77 to 2.80 Å and 6 Mo at 3.29 Å, where Mo had 6 S at 2.39 Å and 6 Mo at 3.17 Å. At a charge of −1, with one unpaired electron and 84% of the atoms' spin on six Mo, it has 6 S at 2.69 to 2.98 Å, where Mo had 6 S at 2.39 Å, and lies 0.7 Å off the site, and 3 S atoms have moved 0.7 Å away from the defect's site. At a charge of 0, it has 6 S at 2.67 to 3.07 Å, where Mo had 6 S at 2.39 Å, and lies 0.9 Å off the site, and 3 S atoms have moved 0.7 Å away from the defect's site. At a charge of +1, with one unpaired electron and 57% of the atoms' spin on three Mo, it has 6 S at 2.65 to 3.22 Å, where Mo had 6 S at 2.39 Å, and lies 1.1 Å off the site, and 3 S atoms have moved 0.8 Å away from the defect's site.", "The defect's own relaxation in DD-RSH-CAM gained 0.02 eV at +2, 0.01 eV at +1, 0.01 eV at 0, 0.02 eV at −1 and 0.02 eV at −2.", "At a charge of 0 the defect can capture an electron from the conduction-band bottom, which frees 1.18 eV. The atoms then move, by 2.4 amu^½ Å in mass-weighted distance, and give 0.11 eV to phonons, so the emission peaks at 1.07 eV. By the forces that set off that motion, the phonons' mean energy is 24 meV, and so the Huang–Rhys factor is 4.4. That makes the band 0.12 eV wide at half its height in the cold, and 0.18 eV at 300 K. The two states' parabolas cross 2.7 eV up, which is the classical barrier to capture without light. Any error in DD-RSH-CAM's gap passes into these energies. Stiff modes rule the phonons' mean energy, so the Huang–Rhys factor is a lower bound. This hybrid's light wasn't checked against measurement.", "That near the conduction-band bottom, and at so high a charge, (−1/−2) may not lie in the gap at all, given the error of the correction for the cell's size.", "No charge more negative than −2 was calculated, though it may reach one, so a level may be missing. This Ba has four valence electrons fewer than the Mo that it replaces, so the defect could take electrons as far as a charge of −4, and may well have further acceptor levels. Each charge's spin was chosen at a k-point that splits degenerate levels, and in PBEsol unless another came close there, so a higher one may be the true one. This Ba has no valence electron left to give once the defect's charge is −2, so at 0 the further holes are on the host's atoms. At a charge of +1, 0, −1 and −2 the larger supercell changed the energy by far more than is usual, so the two cells may have relaxed to different structures, and the energies and levels there are less sure. Only the nearest neighbours are listed, so longer bonds may be left out.", "In r²SCAN another spin lay about as low at a charge of −1 and −2. The hybrid wasn't run with that spin, so such a charge may be more stable than it seems here.", "The level (+1/0) lies so near the valence-band top that the charge +1 may not be stable.", "The functionals r²SCAN+rVV10, HSE06 and DD-RSH-CAM agree that this defect can turn negative (an acceptor level), but not on whether it can also turn positive (a donor level): in r²SCAN+rVV10 and DD-RSH-CAM it is stable at a charge of +1, 0, −1 and −2; in HSE06 at 0, −1 and −2. A level counts here however deep it is, and needn't dope the crystal. Further charges may be stable in each. Of the levels that can be compared, (0/−1) differs most: r²SCAN+rVV10, HSE06 and DD-RSH-CAM put it 25%, 20% and 20% of the way up their gaps, and differ by 5% of the gap. These results aren't independent: each hybrid starts from r²SCAN+rVV10's structures and spins and tries no other charge, and r²SCAN+rVV10 takes HSE06's band edges.", "Across a series of dopants on Mo's site in this crystal, r²SCAN+rVV10, HSE06 and DD-RSH-CAM agree on the trend of the levels that all three give as values. Among 20 dopants, 224 pairs of those levels have the same charges and lie at least 5% of the gap apart in some functional, and all three put 224 of these pairs in the same order. That leaves out any level that one of them doesn't settle, on which they may agree less. On whether a dopant can turn positive, negative, both or neither anywhere in the gap, they agree for 19 of the 20 whose stable charges all three give.", "The remaining notes are on the crystal's structure and ground state.", "At its size, the gap in r²SCAN+rVV10 is typically 20 to 40% too narrow, by our tests, and can be under half the real one."]}, "run_times": {"this_property": ["Our DFT code, r²SCAN DFPT permittivity and Born charges with their ground state (6 atoms, 243 k-points, further k-points of its own for the field's response): 32 s on 4 vCPUs (Intel Xeon).", "Our DFT code, RPA@r²SCAN dielectric matrix at one q-point with its ground state (6 atoms, 9 k-points, 973 empty bands, 150 eV screening cutoff): 5 s on 16 vCPUs (AMD EPYC).", "Our DFT code, DD-RSH-CAM single point (6 atoms, 243 k-points): 16 s on 16 vCPUs (AMD EPYC).", "Our DFT code, DD-RSH-CAM's screened stand-in single point with band energies (6 atoms, 243 k-points, bands at 4 k-points): 43 s on 16 vCPUs (AMD EPYC).", "Our DFT code, r²SCAN single point, 2 runs (6 atoms): 4 s (98 k-points) and 9 s (432 k-points) on 4 vCPUs (Intel Xeon).", "Our DFT code, r²SCAN single point with band energies, 4 runs (6 atoms): from 7 s (98 k-points, bands at 8 k-points) to 11 s (98 k-points, bands at 79 k-points) on 4 vCPUs (Intel Xeon), summing to 34 s.", "Our DFT code, HSE06 single point with band energies (6 atoms, 243 k-points, bands at 4 k-points): 47 s on 16 vCPUs (Intel Xeon).", "Our DFT code, r²SCAN DFPT Γ-point phonons, permittivity and Born charges with their ground state (6 atoms, 243 k-points, further k-points of its own for the field's response): 12 s on 16 vCPUs (Intel Xeon).", "pydefect, finite-size charge corrections, 32 runs: 2 to 3 s each on 4 vCPUs, summing to 67 s.", "Its runs, timed or not, include those on the perfect crystal, and the semilocal search for the defect's structures."]}}